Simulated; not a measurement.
{"formula": "TaPtSi", "space_group": "Pnma", "property": "Bader charges", "method": {"name": "r²SCAN, with Bader's analysis of the density", "program": "our DFT code", "known_error": "In our tests on over 100 crystals, our DFT code's and VASP's mean charges of an element differed by 0.01 e in the median, and by about 0.3 e at most, in perchlorates, where our DFT code's match a calculation with all the electrons."}, "notes": ["A Bader charge is not an oxidation state: in a salt it's usually smaller, and in an alloy it also counts how the atoms share the space.", "Our own script averages the atoms' charges, and gives any maximum of the density on a bond between two like atoms of a non-metal or metalloid to those atoms.", "Electrons between the atoms, as in an electride, count as an atom's unless the density has a maximum there.", "The values leave out spin–orbit coupling."], "structure": {"cell": {"a": 6.437, "b": 3.803, "c": 7.393}, "sites": [["Ta", "4c", 0.0256, 0.25, 0.1619], ["Pt", "4c", 0.1526, 0.25, 0.5687], ["Si", "4c", 0.2707, 0.25, 0.874]], "relaxed_in": "r²SCAN", "starting_structure": "a calculated one from the Materials Project"}, "values": {"mean_charges_e": {"Ta": 1.28, "Pt": -1.64, "Si": 0.35}, "mean_basin_volumes_Å3": {"Ta": 14.0, "Pt": 19.8, "Si": 11.4}}, "ground_state": {"method": "r²SCAN", "program": "our DFT code", "energy_above_hull_meV_per_atom": 0, "magnetic_order": "none"}, "run_times": {"this_property": ["Our DFT code, r²SCAN single point with Bader charges (12 atoms, 500 k-points): 24 s on 16 vCPUs (AMD EPYC)."]}}